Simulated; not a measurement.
{"formula": "CsTaCl2F4", "space_group": "P4_2/mcm", "property": "relaxed structure and formation energy", "method": {"name": "r²SCAN", "program": "dft", "known_error": "On oxides and halides in our tests, it missed measured formation enthalpies by 0.07 eV per atom and volumes by 1% on average. Its competing phases and elements may have used any of our builds. Put on one zero, their energies agreed within 0.13 meV per atom in nine of ten, but about one magnetic run in fifty ended in another state."}, "notes": ["A learned potential took the relaxation's first steps, and DFT finished it. No distortion of lower symmetry was looked for, except any that an order of spins or orbitals brings, so the crystal may be unstable against one.", "The values with spin–orbit coupling rest on a further run, with no atom moved. All the others leave it out.", "The hull is built from a list of measured and predicted phases of these elements, in the same method. Most of those were relaxed by a learned potential and then loosely by DFT, which in a few left the potential's cell as it was.", "In our tests the cohesive energies of 22 transition metals missed by 0.4 eV per atom on average, and a compound carries its elements' errors in proportion.", "The formation energy is relative to bcc Cs, bcc Ta, Cl₂ molecules and F₂ molecules.", "Our list of phases has no other structure of this formula, so none was compared.", "The gap of a halide in r²SCAN is typically 25 to 35% too narrow, by our tests.", "With spin–orbit coupling a gap in r²SCAN is usually too narrow, so it needn't be nearer the real one than the gap without."], "structure": {"cell": {"a": 5.847, "c": 11.959}, "sites": [["Cs", "2b", 0, 0, 0.25], ["Ta", "2c", 0.5, 0.5, 0], ["Cl", "4i", 0.2136, 0.2136, 0], ["F", "8o", 0.3381, 0.3381, 0.3871]], "relaxed_in": "r²SCAN", "before_relaxation": {"source": "a calculated one, made by putting other elements into a structure from the Materials Project or the Crystallography Open Database and relaxing it with the learned potential PET-OMat", "space_group": "P4_2/mcm", "cell": {"a": 6.107, "c": 11.696}, "sites": [["Cs", "2b", 0, 0, 0.25], ["Ta", "2c", 0.5, 0.5, 0], ["Cl", "4i", 0.2237, 0.2237, 0], ["F", "8o", 0.3426, 0.3426, 0.3838]]}}, "values": {"formation_energy_eV_per_atom": -2.951, "energy_above_hull_meV_per_atom": 26, "cohesive_energy_eV_per_atom": 4.8, "band_gap_eV": 4.73, "gap_is_direct": false, "least_direct_gap_eV": 4.76, "density_g_per_cm3": 3.74, "volume_Å3_per_atom": 25.55, "magnetic_order": "none", "formation_energy_with_spin_orbit_eV_per_atom": -2.95, "band_gap_with_spin_orbit_eV": 4.62, "least_direct_gap_with_spin_orbit_eV": 4.66, "dimensions_of_bonding": 3, "is_polar": false, "nearest_neighbours_Å": {"Ta–F": 1.9, "Ta–Cl": 2.37, "Cs–F": 3.24}, "neighbours": {"Cs": "4 F at 3.24 Å and 4 Cl at 3.47 Å [distorted CsF₄Cl₄ triangular dodecahedron]", "Ta": "4 F at 1.90 Å and 2 Cl at 2.37 Å [TaF₄Cl₂ octahedron]", "Cl": "1 Ta at 2.37 Å and 2 Cs at 3.47 Å", "F": "1 Ta at 1.90 Å and 1 Cs at 3.24 Å"}, "lowest_mixture_of_other_formulas": [{"formula": "CsTaF6", "space_group": "R-3", "share_of_atoms": 0.667, "formation_energy_eV_per_atom": -3.537, "structure_is_by_analogy": true}, {"formula": "CsTaCl6", "space_group": "C2/c", "share_of_atoms": 0.333, "formation_energy_eV_per_atom": -1.859, "structure_is_from": "the Materials Project"}], "energy_above_that_mixture_meV_per_atom": 26}, "notes_on_the_results": {"notes": ["No moments survive from a start with parallel spins.", "The band gap is indirect, from M to X. The least direct gap lies at M."]}, "run_times": {"relaxation_and_ground_state": ["The learned potential PET-MAD, first guess at the structure, which DFT may not use (16 atoms): 16 s on 4 vCPUs (AMD EPYC).", "r²SCAN single point, 3 runs (16 atoms): from 10 s (16 k-points) to 23 s (32 k-points, spin-polarised) on 4 vCPUs (Intel Xeon), summing to 52 s.", "r²SCAN relaxation (16 atoms, 32 k-points, 6 steps): 27 s on 4 vCPUs (Intel Xeon).", "r²SCAN single point with band energies, 2 runs (16 atoms, 32 k-points): 15 s (bands at 14 k-points) and 21 s (bands at 26 k-points) on 4 vCPUs (Intel Xeon).", "r²SCAN+SOC single point with band energies, 2 runs (16 atoms, 16 k-points): 6 s (with a search for the band edges over many further k-points) and 16 s (bands at 10 k-points) on 16 vCPUs.", "Together these used 15 vCPU-minutes."]}}